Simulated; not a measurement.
{"formula": "Co2FeAl", "space_group": "P4/mmm", "property": "core-level shift in X-ray photoemission", "of": {"line": "Fe 2p", "reference": "LaFePO, in space group 129"}, "method": {"name": "r²SCAN without spin–orbit coupling, with a core electron lifted to the Fermi level on one atom in a supercell of 32 atoms, and the valence electrons relaxed (ΔSCF). Our own script subtracts the reference crystal's result", "program": "VASP 6.6.1", "known_error": "Our only tests on magnets were ten lines of Fe, Co, Ni, NiO, Co₃Sn₂S₂, CuBi₂O₄ and VN (to which r²SCAN gives moments), of which divalent Cu's lay 1.5 eV below the measured one, and the others from 0.7 below to 0.4 above, while in ionic oxides without moments most lines were about 1 eV too high."}, "notes": ["A positive shift is a higher binding energy than the reference's. The initial-state part is from the level's depth in the ground state, and the screening part is positive where the hole is screened less well than in the reference. Satellites, vibrations and surfaces are left out.", "The level's depth is from the crystal's own cell, and the screening part from two runs of the supercell with the same settings, with the hole and without. There the hole's atom is a species of its own, and the others may have softer PAW files.", "The reference was calculated at its structure as relaxed in r²SCAN.", "The remaining notes are on the crystal's structure and ground state.", "r²SCAN puts the magnetic metals Cr, Fe and Co too low in energy beside many of their compounds, so one that has been made can seem unstable, most of all where that element is among its competing phases.", "r²SCAN can give a metal moments that are too large, or that the real one lacks, and can choose the wrong order."], "caution": "Some of these results are doubtful; see the notes after them.", "structure": {"cell": {"a": 2.843, "c": 5.649}, "sites": [["Co", "2g", 0, 0, 0.241], ["Fe", "1c", 0.5, 0.5, 0], ["Al", "1d", 0.5, 0.5, 0.5]], "relaxed_in": "r²SCAN", "starting_structure": "a calculated one from the Open Quantum Materials Database"}, "values": {"binding_energy_from_the_fermi_level_eV": 707.91, "binding_energy_shift_eV": 1.11, "initial_state_part_eV": 0.66, "screening_part_eV": 0.45, "counted_from": "the Fermi level", "reference_counted_from": "the Fermi level"}, "ground_state": {"method": "r²SCAN", "program": "our DFT code", "energy_above_hull_meV_per_atom": 34, "magnetic_order": "ferromagnetic"}, "notes_on_the_results": {"notes": ["The spins were started in the crystal's ferromagnetic order. The reference, LaFePO, is calculated with no moments allowed, so any shift includes what the moments themselves do. The calculated moment on Fe, if it is real, would split the line into a multiplet. That is left out, since the level is averaged over both spins, so a spectrum's tallest peak may lie elsewhere. The hole changes its atom's valence moment from 3.0 to 2.2 μB. A real line then has satellites, and this is the energy of its best screened part.", "The remaining notes are on the crystal's structure and ground state.", "The crystal lies 34 meV per atom above another structure of this formula, one from the Materials Project in space group Fm-3m."]}, "run_times": {"this_property": ["VASP, r²SCAN ground state with its core levels, 2 runs: 7.4 min (4 atoms, 4,624 k-points, spin-polarised) and 13 min (8 atoms, 648 k-points) on 16 vCPUs (AMD EPYC).", "VASP, r²SCAN ΔSCF core-level binding energy from a ground state and a core-hole run, 2 runs: 20 min (32 atoms, 75 k-points, spin-polarised) and 51 min (64 atoms, 3×3×3 k-mesh) on 16 vCPUs.", "Together these used 24 vCPU-hours.", "Its runs, timed or not, include those on its reference."]}}